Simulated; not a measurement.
{"formula": "MgCoP4O12", "space_group": "C2/c", "property": "refractive index and optical absorption", "method": {"name": "r²SCAN+U by independent particles, moved to HSE06's gap, without excitons, local fields, phonons or spin–orbit coupling", "program": "dft", "known_error": "We have no test on magnets, and in our tests on 54 other crystals with direct gaps over 1.2 eV, it missed the refractive index measured below the gap by 3% on average."}, "notes": ["In a magnet one shift for all transitions is crude, and those within an ion's own shell, which colour many such crystals, are missing.", "The onsets share the error of HSE06's gap. In our tests on 44 magnetic insulators of 3d metals, HSE06 missed the measured gap, mostly an edge of absorption, by 0.7 eV on average, and was usually too wide.", "Coordinates of k are in the reciprocal axes of the conventional cell.", "The remaining notes are on the crystal's structure and ground state.", "In our tests on oxides, the gap in r²SCAN with a U missed measured ones by 0.5 eV on average, and was about as often too wide as too narrow.", "r²SCAN+U can choose the wrong magnetic order, or give one to a crystal that really has none."], "caution": "Some of these results are doubtful; see the notes after them.", "values": {"refractive_index_at_long_wavelengths": 1.61, "electronic_permittivity": 2.58, "refractive_index_at_589_nm": 1.62, "refractive_index_at_589_nm_by_polarisation": {"nearly perpendicular to the bc plane": 1.61, "along b": 1.62, "at 9° from c": 1.64}, "birefringence_at_long_wavelengths": 0.027, "birefringence_at_589_nm": 0.029, "abbe_number": 77, "onset_of_direct_absorption_at_1_per_μm_eV": 5.7, "onset_above_band_gap_eV": 0.72, "onset_of_direct_absorption_at_10_per_μm_eV": 8.86, "direct_absorption_at_589_nm_per_μm": 0, "efficiency_of_an_ideal_solar_cell_0.5_μm_thick_by_direct_absorption_percent": 0.0}, "structure": {"cell": {"a": 11.768, "b": 8.267, "c": 10.023, "beta": 119.01}, "sites": [["Mg", "4e", 0, 0.552, 0.25], ["Co", "4c", 0.25, 0.25, 0], ["P", "8f", 0.0093, 0.2389, 0.4778], ["P", "8f", 0.1972, 0.0097, 0.6958], ["O", "8f", 0.0292, 0.3803, 0.4033], ["O", "8f", 0.0465, 0.2608, 0.9158], ["O", "8f", 0.0766, 0.108, 0.1495], ["O", "8f", 0.1447, 0.146, 0.5664], ["O", "8f", 0.1995, 0.421, 0.8225], ["O", "8f", 0.2326, 0.0777, 0.8466]], "relaxed_in": "r²SCAN+U (U = 2.3 eV on Co)", "starting_structure": "a calculated one from the Materials Project"}, "ground_state": {"method": "r²SCAN+U", "program": "dft", "energy_above_hull_meV_per_atom": 0, "magnetic_order": "antiferromagnetic"}, "notes_on_the_results": {"notes": ["Every transition is moved up by 1.15 eV, which makes the least direct gap 4.98 eV, as in HSE06. That is also its band gap, to within 0.02 eV.", "The transition across r²SCAN+U's least direct gap, at the zone-boundary point k = (1, 0, 0), is forbidden or nearly so: its Kane energy 2|p|²/m is under 0.01 eV. No transition at that point up to 3.0 eV higher has a mean Kane energy of 1 eV.", "Direct absorption that is under 1 per μm, but can still matter in a thick piece, begins at the least direct gap of 4.98 eV.", "Some polarisation reaches 1 per μm at 5.68 eV, but from 5.83 to 6.09 eV none does, and only at 6.23 eV do they all. The first polarisation lies along c and the last along b, 90° apart. In between, the strongest absorption falls back to 0.00 per μm, at 5.99 eV.", "Up to 12 eV, the mean ε₂, smoothed, has peaks of 0.31 at 7.0 eV and 3.7 at 11.4 eV.", "A weaker band lies below the main absorption, and the onset at 1 per μm may be either's."]}, "run_times": {"this_property": ["HSE06 single point with band energies (36 atoms, 16 k-points, bands at 3 k-points, spin-polarised): 2.1 min on 16 vCPUs (AMD EPYC).", "r²SCAN+U single point with independent-particle optics, 2 runs (36 atoms, 100 k-points, spin-polarised): 3.5 min (1 k-point for the optics, 68 empty bands) and 30 min (107 empty bands) on 16 vCPUs (AMD EPYC).", "Together these used 9.6 vCPU-hours."]}}